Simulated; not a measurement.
{"formula": "RbC8", "space_group": "Fddd", "property": "Seebeck coefficient against doping and temperature", "of": {"carriers": "holes"}, "method": {"name": "Boltzmann equation at a constant relaxation time, on HSE06's bands with spin–orbit coupling, as our own script fitted them to its levels and r²SCAN's", "program": "Our DFT code and BoltzTraP2 26.3.1", "known_error": "In our tests on five undoped semimetals at 300 K, it had the wrong sign in two, and missed the measured coefficients by 8 to 79 μV/K, while it gave another, Fe₂VAl, a false gap of about 1 eV. In later tests with our DFT code on ScAs and WSi₂, whose bands overlap by over 1 eV, it had the right signs, and missed their small coefficients by up to 7 μV/K. Our only test on a doped crystal whose bands overlap by over 0.1 eV in r²SCAN was Cu₃SbSe₄, which is really a semiconductor, and there it missed measured coefficients by up to 370 μV/K. Our checks add no k-points between the lines that a note describes, so a value can occasionally be off by several times what they show, above all where many bands cross near an edge, as in a supercell."}, "notes": ["Each mass is that of one parabolic band with as many holes and the same conductivity or Seebeck coefficient. Those are of the holes alone, and count the undoped crystal's own among them. The Seebeck mass is null where no such band was found.", "The values without an axis are for grains of all orientations side by side.", "While one sign of carrier conducts, the coefficient depends on how the relaxation time changes with energy, and not on its length. The second set of values has scattering in proportion to the density of states, which in doped crystals missed measurements by more, nearly always falling short, and sometimes had the wrong sign. Among undoped semimetals it had the measured sign in CoSi, NbP, NbAs, TaAs and ScAs, but on r²SCAN's bands not in Fe₂VAl.", "Doping only moves the Fermi level in the static crystal's bands, which is crude at 10²¹ per cm³. Phonon drag and polarons are left out, and whether the crystal can be so doped or so heated isn't calculated."], "caution": "Some of these results are doubtful; see the notes after them.", "structure": {"origin_choice": 2, "cell": {"a": 4.949, "b": 8.572, "c": 22.651}, "sites": [["Rb", "8a", 0.125, 0.125, 0.125], ["C", "32h", 0.1249, 0.2917, 0.5012], ["C", "32h", 0.125, 0.2916, 1]], "relaxed_in": "r²SCAN", "starting_structure": "a calculated one from the Materials Project"}, "values": {"net_doping_per_cm3": [1e+18, 1e+19, 1e+20, 1e+21], "seebeck_coefficient_microvolt_per_K": {"300 K": [-5, -5, -5, -5], "600 K": [-10, -10, -10, -12], "900 K": [-16, -16, -16, -18]}, "seebeck_coefficient_with_scattering_by_density_of_states_microvolt_per_K": {"300 K": [6, 6, 5, -3], "600 K": [2, 2, 2, -6], "900 K": [-1, -1, -2, -7]}, "seebeck_coefficient_by_axis_microvolt_per_K": {"a": {"300 K": [-5, -5, -5, -5], "600 K": [-11, -11, -11, -12], "900 K": [-17, -17, -17, -19]}, "b": {"300 K": [-5, -5, -5, -5], "600 K": [-10, -10, -10, -11], "900 K": [-15, -15, -15, -17]}, "c": {"300 K": [-2, -2, -2, null], "600 K": [-5, -5, -6, -12], "900 K": [-7, -7, -8, -17]}}, "conductivity_over_relaxation_time_1e18_per_ohm_m_s": {"300 K": [350, 350, 350, 330], "600 K": [350, 350, 350, 330], "900 K": [350, 350, 350, 330]}, "conductivity_over_relaxation_time_by_axis_1e18_per_ohm_m_s": {"a": {"300 K": [510, 510, 510, 480], "600 K": [510, 510, 510, 480], "900 K": [510, 510, 510, 480]}, "b": {"300 K": [520, 520, 520, 500], "600 K": [520, 520, 520, 490], "900 K": [520, 520, 520, 490]}, "c": {"300 K": [29, 29, 29, null], "600 K": [28, 28, 28, 27], "900 K": [27, 27, 27, 26]}}, "undoped_seebeck_coefficient_microvolt_per_K": {"300 K": -5, "600 K": -10, "900 K": -16}, "undoped_seebeck_coefficient_with_scattering_by_density_of_states_microvolt_per_K": {"300 K": 6, "600 K": 2, "900 K": -1}, "undoped_seebeck_coefficient_by_axis_microvolt_per_K": {"a": {"300 K": -5, "600 K": -11, "900 K": -17}, "b": {"300 K": -5, "600 K": -10, "900 K": -15}, "c": {"300 K": -2, "600 K": -5, "900 K": -7}}, "undoped_conductivity_over_relaxation_time_1e18_per_ohm_m_s": {"300 K": 350, "600 K": 350, "900 K": 350}, "undoped_conductivity_over_relaxation_time_by_axis_1e18_per_ohm_m_s": {"a": {"300 K": 510, "600 K": 510, "900 K": 510}, "b": {"300 K": 520, "600 K": 520, "900 K": 520}, "c": {"300 K": 29, "600 K": 28, "900 K": 27}}, "undoped_carriers_of_each_sign_per_cm3": {"300 K": 3.1e+21, "600 K": 3.2e+21, "900 K": 3.2e+21}, "fermi_level_below_the_valence_band_top_eV": {"300 K": [1.5, 1.51, 1.51, 1.59], "600 K": [1.51, 1.51, 1.52, 1.59], "900 K": [1.51, 1.51, 1.52, 1.59]}, "conductivity_mass_in_electron_masses": {"300 K": [0.47, 0.47, 0.48, 0.54], "600 K": [0.48, 0.48, 0.49, 0.56], "900 K": [0.5, 0.5, 0.51, 0.58]}, "seebeck_mass_in_electron_masses": {"300 K": [null, null, null, null], "600 K": [null, null, null, null], "900 K": [null, null, null, null]}, "overlap_of_these_bands_eV": 3.24}, "ground_state": {"method": "r²SCAN", "program": "our DFT code", "energy_above_hull_meV_per_atom": 0, "magnetic_order": "none"}, "notes_on_the_results": {"notes": ["The bands are r²SCAN's, corrected by a fit to HSE06's own levels at 59 k-points. Near the edges the fit misses a point that is left out of it by about 9 meV, on average.", "The bands have an overlap of 3.24 eV, against an overlap of 2.93 eV in r²SCAN with spin–orbit coupling. A narrow gap or an overlap can change much with the method, and these results with it. HSE06 was made self-consistent on a thin k-mesh, which can widen a narrow gap by about 0.05 eV.", "Within 0.3 eV of their top, the valence bands have maxima at the zone-boundary point k = (0, 1, 1) (one valley) and at the zone-boundary point k = (0.5, 0.5, 0.5) (2 valleys, 0.05 eV lower). Here k is in the reciprocal axes of the conventional cell. Valleys with a barrier of under 15 meV between them count as one. Where two bands cross, the interpolation can make the crossing look like a valley.", "The sums count the calculated bands' states within 1.2 eV of the band edges, with BoltzTraP2's limit on the Fermi function's argument (fd._FD_XMAX) set to 60. For the second set, our script finds the mean squared velocity at each energy in bins of 0.005 meV, on up to eight randomly shifted k-meshes.", "BoltzTraP2 interpolated the bands from 1,220 k-points that symmetry leaves distinct, and misses further points in and around the overlap by about 9 meV. The crystal's lattice planes lie up to 11.3 Å apart, so each k-point near a band edge was put on a line of 12 across the zone, at right angles to those planes. As a check, the sums were repeated with lines of half as many, and with a Fourier series that is smoother from one line to the next, and on a coarser mesh of the interpolated bands, each time with other random shifts. That changes the given tables of Seebeck coefficients and conductivities by 5% or less, with a coefficient's size taken as at least 86 μV/K and at most 500. Any that it changes by over 5%, or doesn't give, is null, as is an axis's coefficient wherever its conductivity is. So is any mass or power factor that rests on one, or itself changes by over 10%, or whose best doping isn't settled.", "If the real crystal has a gap, even HSE06 may leave it too narrow or closed, since the structure was relaxed without one, which can move the bonds that set it.", "The undoped crystal's own electrons and holes change the coefficient by 10 μV/K or more up to 10²¹ per cm³ at 300 K, up to 10²¹ at 600 K and up to 10²¹ at 900 K, and the second set's often at heavier doping and lower temperature too. Those values, of which some even have their sign reversed, hang on the overlap, and on giving electrons and holes the same relaxation time.", "The undoped values hang on the overlap, and the coefficient above all on the assumption that electrons and holes have the same relaxation time. At 300 and 600 K the two sets disagree even in its sign, so the bands alone don't settle it.", "No doping that was calculated gives the coefficient the carriers' own sign, so they have no power factor.", "The remaining notes are on the crystal's structure and ground state.", "An estimate puts this formula's other structure higher. It rests on a stored DFT result in VASP's r²SCAN, shifted by a fit to the scale of our DFT code's r²SCAN. Only the shift depends on a structure that a learned potential relaxed."]}, "run_times": {"this_property": ["Our DFT code, r²SCAN+SOC single point with band energies, 10 runs (18 atoms, 225 k-points): from 18 s (bands at 10 k-points) to 54 s (bands at 135 k-points) on 16 vCPUs (AMD EPYC), summing to 6.1 min.", "Gaussian-process model of a hybrid's correction to the bands, 4 runs: 1 to 2 s each on 4 vCPUs (Intel Xeon), summing to 5 s.", "Our DFT code, HSE06+SOC single point with band energies, 3 runs (18 atoms, 24 k-points, light settings): from 63 s (bands at 15 k-points) to 89 s (bands at 19 k-points) on 16 vCPUs (AMD EPYC), summing to 4.0 min.", "Our DFT code, r²SCAN+SOC single point with band energies, 3 runs (18 atoms, 225 k-points): from 50 s (bands at 137 k-points) to 3.7 min (bands at 138 k-points) on 16 vCPUs (Intel Xeon), summing to 5.6 min.", "BoltzTraP2, band interpolation and Boltzmann transport, 4 runs (18 atoms, 10 bands): from 47 s to 1.9 min (both of those: 1,220 irreducible k-points) on 4 vCPUs, summing to 5.4 min.", "BoltzTraP2, band interpolation and search for valleys (18 atoms, 10 bands, 813 irreducible k-points): 40 s on 4 vCPUs (AMD EPYC).", "Together these used 4.6 vCPU-hours."]}}